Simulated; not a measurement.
{"formula": "SrZnMn(PO4)2", "space_group": "P-1", "property": "refractive index and optical absorption", "method": {"name": "r²SCAN+U by independent particles, moved to HSE06's gap, without excitons, local fields, phonons or spin–orbit coupling", "program": "dft", "known_error": "We have no test on magnets, and in our tests on 54 other crystals with direct gaps over 1.2 eV, it missed the refractive index measured below the gap by 3% on average."}, "notes": ["In a magnet one shift for all transitions is crude, and those within an ion's own shell, which colour many such crystals, are missing.", "The onsets share the error of HSE06's gap. We have no test on such salts of divalent manganese, and in our tests on ten ionic halides without moments, to which it gave 4 to 6 eV, HSE06 was 1.1 to 2.6 eV narrower than the measured band gap.", "The remaining notes are on the crystal's structure and ground state.", "In our tests on oxides of divalent Mn or Ni, the gap in r²SCAN with a U was mostly too narrow, by up to 1.8 eV.", "r²SCAN+U can choose the wrong magnetic order, or give one to a crystal that really has none."], "values": {"refractive_index_at_long_wavelengths": 1.69, "electronic_permittivity": 2.86, "refractive_index_at_589_nm": 1.71, "refractive_index_at_589_nm_by_polarisation": {"at 15° from b": 1.69, "at 26° from c": 1.7, "at 43° from a": 1.72}, "birefringence_at_long_wavelengths": 0.03, "birefringence_at_589_nm": 0.031, "abbe_number": 66, "onset_of_direct_absorption_at_1_per_μm_eV": 6.21, "onset_above_band_gap_eV": 1.28, "onset_of_direct_absorption_at_10_per_μm_eV": 7.36, "direct_absorption_at_589_nm_per_μm": 0, "efficiency_of_an_ideal_solar_cell_0.5_μm_thick_by_direct_absorption_percent": 0.0}, "structure": {"cell": {"a": 5.463, "b": 6.906, "c": 9.427, "alpha": 110.5, "beta": 102.04, "gamma": 97.72}, "sites": [["Sr", "2i", 0.2395, 0.2988, 0.047], ["Zn", "2i", 0.0059, 0.1202, 0.3583], ["Mn", "2i", 0.3731, 0.6665, 0.4415], ["P", "2i", 0.164, 0.4831, 0.7021], ["P", "2i", 0.3909, 0.9176, 0.2236], ["O", "2i", 0.016, 0.2527, 0.5841], ["O", "2i", 0.0422, 0.3811, 0.3063], ["O", "2i", 0.2044, 0.9493, 0.0936], ["O", "2i", 0.2627, 0.5025, 0.8695], ["O", "2i", 0.3234, 0.6935, 0.22], ["O", "2i", 0.3289, 0.0311, 0.7839], ["O", "2i", 0.3582, 0.0732, 0.3836], ["O", "2i", 0.3867, 0.5554, 0.6405]], "relaxed_in": "r²SCAN+U (U = 1.7 eV on Mn)", "starting_structure": "a calculated one from the Materials Project"}, "ground_state": {"method": "r²SCAN+U", "program": "dft", "energy_above_hull_meV_per_atom": 14, "magnetic_order": "antiferromagnetic"}, "notes_on_the_results": {"notes": ["Every transition is moved up by 1.09 eV, which makes the least direct gap 4.95 eV, as in HSE06. That is also its band gap, to within 0.02 eV.", "The transition across r²SCAN+U's least direct gap is weak: its Kane energy 2|p|²/m is 0.01 eV, as a mean over polarisations. The first transition at that point whose mean Kane energy is 1 eV or more lies 2.16 eV higher.", "Direct absorption that is under 1 per μm, but can still matter in a thick piece, begins at the least direct gap of 4.95 eV.", "Some polarisation reaches 1 per μm at 6.10 eV, and at 6.44 eV all of them do, a spread of 0.34 eV. The first polarisation lies at 16° from a and the last at 28° from c, 59° apart."]}, "run_times": {"this_property": ["HSE06 single point with band energies (52 atoms, 12 k-points, bands at 7 k-points, spin-polarised): 1.8 min on 32 vCPUs (AMD EPYC).", "r²SCAN+U single point with independent-particle optics, 2 runs (52 atoms, 72 k-points, spin-polarised): 1.9 min (1 k-point for the optics, 125 empty bands) and 55 min (182 empty bands) on 16 vCPUs (AMD EPYC).", "Together these used 16 vCPU-hours."]}}